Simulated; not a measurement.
{"formula": "C3H7N3O3S", "space_group": "P2_1/c", "property": "refractive index and optical absorption", "method": {"name": "r²SCAN+rVV10 by independent particles, moved to HSE06's gap, without excitons, local fields, phonons or spin–orbit coupling", "program": "dft", "known_error": "In our tests on three crystals of molecules or rare-gas atoms the refractive index was 6 to 9% too high, partly because their relaxed cells are denser than the measured ones."}, "notes": ["Local fields, which are strong in a molecule or a molecular ion, would lower the index most along its bonds, and can halve the birefringence, though they hardly changed a carbonate's.", "The onsets rest on HSE06's gap, which is too narrow in such crystals, and leave out excitons, which lower a real edge and so take back much of that error, or reverse it. In our two tests, that gap lay 0.3 and 0.4 eV above the measured edge of absorption.", "Coordinates of k are in the reciprocal axes of the conventional cell.", "The remaining notes are on the crystal's structure and ground state.", "In a crystal of molecules, the gap in r²SCAN+rVV10 was typically 35 to 45% narrower than by G₀W₀ in our tests."], "structure": {"cell": {"a": 5.431, "b": 7.116, "c": 16.61, "beta": 94.6}, "sites": [["C", "4e", 0.0195, 0.2423, 0.4677], ["C", "4e", 0.0544, 0.1804, 0.3417], ["C", "4e", 0.3667, 0.6083, 0.37], ["H", "4e", 0.0614, 0.2445, 0.5322], ["H", "4e", 0.1209, 0.133, 0.2856], ["H", "4e", 0.1808, 0.6582, 0.3777], ["H", "4e", 0.2637, 0.6654, 0.6966], ["H", "4e", 0.3198, 0.0707, 0.4292], ["H", "4e", 0.366, 0.5165, 0.3174], ["H", "4e", 0.448, 0.5372, 0.4237], ["O", "4e", 0.2031, 0.2355, 0.1649], ["O", "4e", 0.4261, 0.5963, 0.7818], ["O", "4e", 0.4387, 0.0778, 0.5758], ["N", "4e", 0.1409, 0.7135, 0.65], ["N", "4e", 0.1672, 0.6727, 0.5714], ["N", "4e", 0.1603, 0.1507, 0.4159], ["S", "4e", 0.4474, 0.1955, 0.6488]], "relaxed_in": "r²SCAN+rVV10", "starting_structure": "a measured one from the Crystallography Open Database"}, "values": {"refractive_index_at_long_wavelengths": 1.61, "electronic_permittivity": 2.58, "refractive_index_at_589_nm": 1.62, "refractive_index_at_589_nm_by_polarisation": {"along b": 1.57, "at 17° from a": 1.62, "at 21° from c": 1.67}, "birefringence_at_long_wavelengths": 0.102, "birefringence_at_589_nm": 0.106, "abbe_number": 60, "onset_of_direct_absorption_at_1_per_μm_eV": 6.46, "onset_above_band_gap_eV": 0.05, "onset_of_direct_absorption_at_10_per_μm_eV": 7.17, "direct_absorption_at_589_nm_per_μm": 0, "efficiency_of_an_ideal_solar_cell_0.5_μm_thick_by_direct_absorption_percent": 0.0}, "ground_state": {"method": "r²SCAN+rVV10", "program": "dft", "energy_above_hull_meV_per_atom": 194, "magnetic_order": "none"}, "notes_on_the_results": {"notes": ["Every transition is moved up by 1.36 eV, which makes the least direct gap 6.42 eV, as in HSE06. That is also its band gap, to within 0.02 eV.", "The transition across r²SCAN+rVV10's least direct gap, at a point near k = (0, 0.42, 0), is weak: its Kane energy 2|p|²/m is 0.02 eV, as a mean over polarisations. Several states lie at each end, and the Kane energy is summed over those at one end. The first transition at that point whose mean Kane energy is 1 eV or more lies 1.18 eV higher.", "The polarisations' onsets lie close together: their spread, from where one reaches 1 per μm to where all do, is 0.08 eV.", "Up to 13 eV, the mean ε₂, smoothed by 0.1 eV, has 6 peaks, of which the lowest in energy and the most prominent are 2.0 at 7.7 eV, 2.4 at 8.2 eV, 1.9 at 8.9 eV and 2.8 at 10.9 eV.", "The remaining notes are on the crystal's structure and ground state.", "Its volume ends 6% smaller than in the measured structure from which it began. The calculation leaves out thermal and zero-point expansion.", "Another structure of this formula, a measured one (COD 7207139) in space group P2_1/c too, made of separate C₃H₃O₃N₂S and NH₄ groups, lies 26 meV per atom below the crystal."]}, "run_times": {"this_property": ["HSE06 single point with band energies (68 atoms, 12 k-points, bands at 8 k-points): 43 s on 16 vCPUs (AMD EPYC).", "r²SCAN+rVV10 single point with independent-particle optics (68 atoms, 30 k-points, 275 bands, k·p interpolation between the k-points): 40 s on 16 vCPUs (AMD EPYC).", "r²SCAN+rVV10 single point with independent-particle optics (68 atoms, 30 k-points, 1 k-point for the optics, 108 empty bands): 31 s on 16 vCPUs (AMD EPYC).", "Together these used 30 vCPU-minutes."]}}